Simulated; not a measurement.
{"formula": "CsTl2TeSe", "space_group": "P2_1/m", "property": "Bader charges", "method": {"name": "r²SCAN+rVV10, with Bader's analysis of the density", "program": "our DFT code", "known_error": "In our tests on over 100 crystals, our DFT code's and VASP's mean charges of an element differed by 0.01 e in the median, and by about 0.3 e at most, in perchlorates, where our DFT code's match a calculation with all the electrons."}, "notes": ["Sites are numbered by element in the order of the structure's list, and are given only where an element's atoms differ by 0.05 e or more.", "A Bader charge is not an oxidation state: in a salt it's usually smaller, and in an alloy it also counts how the atoms share the space.", "Our own script averages the atoms' charges, and gives any maximum of the density on a bond between two like atoms of a non-metal or metalloid to those atoms.", "Electrons between the atoms, as in an electride, count as an atom's unless the density has a maximum there.", "The values leave out spin–orbit coupling."], "values": {"mean_charges_e": {"Cs": 0.77, "Tl": 0.42, "Te": -0.66, "Se": -0.95}, "charges_of_unlike_sites_e": {"Tl1": 0.39, "Tl2": 0.46}, "mean_basin_volumes_Å3": {"Cs": 39.9, "Tl": 31.0, "Te": 47.5, "Se": 39.6}}, "structure": {"cell": {"a": 8.053, "b": 5.475, "c": 8.645, "beta": 89.53}, "sites": [["Cs", "2e", 0.0027, 0.25, 0.2897], ["Tl", "2e", 0.3365, 0.25, 0.9353], ["Tl", "2e", 0.5053, 0.25, 0.3329], ["Te", "2e", 0.7237, 0.25, 0.9263], ["Se", "2e", 0.2851, 0.25, 0.6167]], "relaxed_in": "r²SCAN+rVV10", "starting_structure": "a calculated one from the Alexandria database"}, "ground_state": {"method": "r²SCAN+rVV10", "program": "our DFT code", "energy_above_hull_meV_per_atom": 49, "magnetic_order": "none"}, "run_times": {"this_property": ["Our DFT code, r²SCAN+rVV10 single point with Bader charges (10 atoms, 216 k-points): 28 s on 16 vCPUs (Intel Xeon)."]}}